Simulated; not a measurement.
{"formula": "NbSbO4", "space_group": "Pna2_1", "property": "doping limits", "method": {"name": "r²SCAN supercells of the charged native defects, at one k-point, corrected for their size, and set against HSE06's band edges", "program": "VASP 6.6.1, with our DFT code for the band edges and the permittivity, and pydefect 0.10.1 for the correction", "known_error": "Where two crystals' limits differed by 0.75 eV or more, the one with the lower value had reached the higher measured carrier density in 26 of 26 p-type pairs, mostly against three oxides, and 36 of 47 n-type ones, and in wide gaps the limits can be too hopeful by 0.7 eV or more."}, "notes": ["The limits are from vacancies of Nb, Sb and O; interstitial Nb, Sb and O; the antisites O on Nb, O on Sb, Nb on O, Nb on Sb, Sb on O and Sb on Nb. Of the sites of O, only three were calculated. Net charges are in brackets, with any spin. With its electrons paired, each is taken at its usual charges, or, if it has none, at growing charges of both signs, up to one that is too great for it, and beyond 4 only as far as its ions' full charges lead. Unpaired electrons are tried where one of those states has a level for them. A listed state needn't be the defect's stable one anywhere in the gap, and at a high charge may include carriers that the host traps beside it. The supercell has 96 atoms, and its images lie 11.1 Å apart. There, at one mean-value k-point, away from Γ, VASP relaxed 120 defect structures with PBEsol, and then, with r²SCAN, each defect's best at each charge that it held. A relaxation stops, often at its first step in the second functional, once it is predicted to gain under 4 meV more in the first or 8 meV in the second, and that gain is counted. One that runs out of steps may have up to 50 meV left. The size correction (after Kumagai and Oba) uses a static permittivity of 28 to 127 by axis.", "A limit is the Fermi level at which the first of these native defects costs nothing, and says nothing of whether a dopant dissolves or is shallow.", "The remaining notes are on the crystal's structure and ground state.", "The gap in r²SCAN is typically 20 to 30% too narrow, by our tests."], "structure": {"cell": {"a": 5.567, "b": 4.93, "c": 11.915}, "sites": [["Nb", "4a", 0.1066, 0.014, 0], ["Sb", "4a", 0.0405, 0.4521, 0.253], ["O", "4a", 0.0768, 0.7025, 0.4361], ["O", "4a", 0.138, 0.2188, 0.5373], ["O", "4a", 0.1474, 0.8343, 0.8359], ["O", "4a", 0.1729, 0.1667, 0.1462]], "relaxed_in": "r²SCAN", "starting_structure": "a measured one from the Crystallography Open Database"}, "values": {"host_band_gap_eV": 3.73, "p_type_limit_above_valence_band_eV": 1.12, "n_type_limit_below_conduction_band_eV": 0.97, "growth_for_these_limits": "the best for each doping"}, "ground_state": {"method": "r²SCAN", "program": "our DFT code", "energy_above_hull_meV_per_atom": 0, "magnetic_order": "none"}, "notes_on_the_results": {"notes": ["Aligned by the mean electrostatic potential, HSE06's valence-band top lies 0.42 eV below r²SCAN's, and its conduction-band bottom 0.38 eV above r²SCAN's, whose gap is 2.92 eV with the supercell's settings. These values leave out spin–orbit coupling, which narrows the ground state's gap by 0.02 eV. HSE06 can make a gap this wide too narrow, and both limits too hopeful. In our tests the limits were up to 0.7 eV too hopeful in main-group oxides and nitrides, and the gaps fell shortest in salts, while those of titanates and a tantalate were about right. The chemical potentials are bounded by the crystal's competing phases, calculated in our DFT code with r²SCAN at 0 K, and by O₂ at 1000 K and 1 bar, with free energies from CODATA and the NIST-JANAF tables. Any lower form of its own formula is ignored.", "p-type limit: 1.12 eV, counted from the valence-band top into the gap. With the Fermi level there, Sb on O (5+) costs nothing. This is in the growth that favours p-type doping most, with chemical potentials, counted from the elements at 0 K, of −6.15 eV for Nb, −1.33 eV for Sb and −1.58 eV for O, in equilibrium with solid Nb₂O₅ from the Materials Project and solid SbO₂ from the Materials Project.", "In that growth, with the Fermi level at the valence-band top, the formation energies, in the order in which the donors would pin it, are −5.61 eV for Sb on O (5+), −2.20 eV for the O vacancy (2+), −5.37 eV for interstitial Sb (5+), −5.22 eV for interstitial Nb (5+), −6.82 eV for Nb on O (7+), −3.61 eV for interstitial Sb (4+, spin 1/2), −2.58 eV for interstitial Sb (3+), −4.76 eV for Nb on O (6+, spin 1/2), −2.96 eV for Sb on O (4+, spin 1/2), −2.60 eV for interstitial Nb (4+, spin 1/2), −2.51 eV for Nb on O (5+), −0.98 eV for Nb on Sb (2+), −0.94 eV for Sb on O (3+), −0.03 eV for Nb on O (4+, spin 1/2), 2.53 eV for Nb on O (3+, spin 1), 1.11 eV for the O vacancy (+, spin 1/2), 4.78 eV for O on Nb (4+, spin 1/2), 1.37 eV for Nb on Sb (+, spin 1/2), 2.76 eV for Sb on O (2+, spin 1/2), 5.66 eV for O on Nb (3+), 4.73 eV for Nb on O (2+, spin 1/2), 6.71 eV for O on Nb (2+, spin 1/2), 4.58 eV for Sb on O (+), 7.53 eV for O on Nb (+) and 7.93 eV for Nb on O (+). For a lower form of Nb on O (3+, spin 1) there is only a rough estimate from PBEsol, by which it would pin the Fermi level later. Sb on O (5+) has 4 O at 1.97 to 2.25 Å, where O had 2 Sb at 2.02 to 2.08 Å and 1 Nb at 2.16 Å (of which 1 Nb is now 3.01 Å away and 2 Sb are now 3.08 to 3.42 Å away), and lies 1.6 Å off the site, and one Sb atom has moved 1.2 Å away from the defect's site.", "n-type limit: 0.97 eV, counted from the conduction-band bottom into the gap. With the Fermi level there, the Sb vacancy (3−) costs nothing. This is in the growth that favours n-type doping most, with chemical potentials, counted from the elements at 0 K, of −3.94 eV for Nb, 0.00 eV for Sb and −2.47 eV for O, in equilibrium with elemental Sb and solid Nb₂O₅ from the Materials Project.", "In that growth, with the Fermi level at the conduction-band bottom, the formation energies, in the order in which the acceptors would pin it, are −2.90 eV for the Sb vacancy (3−), −3.43 eV for the Nb vacancy (5−), −1.35 eV for Sb on Nb (2−), −0.75 eV for interstitial O (2−), −1.16 eV for O on Sb (4−, spin 1/2), −0.64 eV for the Nb vacancy (4−, spin 1/2), 0.02 eV for O on Nb (5−), 0.06 eV for O on Sb (3−), 0.09 eV for Sb on Nb (−, spin 1/2), 1.67 eV for Sb on O (4−, spin 1/2), 2.22 eV for O on Nb (4−, spin 1/2), 1.93 eV for Sb on O (3−), 1.29 eV for interstitial O (−, spin 1/2), 5.61 eV for Nb on O (4−, spin 1/2), 4.66 eV for O on Nb (3−), 3.43 eV for Sb on O (2−, spin 1/2), 3.53 eV for O on Sb (2−, spin 1/2), 5.81 eV for Nb on O (3−), 6.47 eV for Nb on O (2−, spin 1/2), 6.58 eV for O on Nb (2−, spin 1/2), 3.70 eV for Sb on O (−), 6.64 eV for Nb on O (−), 7.07 eV for O on Sb (−) and 9.23 eV for O on Nb (−). Around the Sb vacancy (3−), its 3 nearest O (at first 2.02 to 2.08 Å away) move about 0.15 Å outwards.", "O on Sb (+) is left out, since it doesn't hold that charge here, and takes electrons from the valence band or from distant atoms. O on Nb (7−), O on Nb (6−) and O on Sb (5−) are left out, since each doesn't hold that charge here, and gives electrons to the conduction band or to distant atoms. Whether a defect holds a charge was tested only in PBEsol or r²SCAN, so a state that is left out might be held with the Fermi level between r²SCAN's band edge and HSE06's. One of the runs for O on Sb (5−) gave no usable energy, so a cheaper form may have been missed. A hole or an electron in a wide orbital that is made of a band's own states is taken to move with that band's edge from r²SCAN to HSE06. The formation energies above include that change, which is 0.38 eV for the O vacancy (+, spin 1/2), 0.38 eV for Nb on O (4−, spin 1/2), 0.38 eV for Sb on O (2−, spin 1/2), 0.38 eV for Sb on O (4−, spin 1/2) and 0.38 eV for Sb on Nb (−, spin 1/2)."]}, "run_times": {"this_property": ["Our DFT code, r²SCAN single point (24 atoms, 24 k-points): 15 s on 4 vCPUs (AMD EPYC).", "Our DFT code, HSE06 single point (24 atoms, 24 k-points): 84 s on 16 vCPUs (AMD EPYC).", "Our DFT code, HSE06 single point with band energies (24 atoms, 24 k-points, bands at 1 k-point): 95 s on 16 vCPUs (AMD EPYC).", "Our DFT code, r²SCAN single point with band energies (24 atoms, 64 k-points, bands at 4 k-points): 27 s on 4 vCPUs (AMD EPYC).", "Our DFT code, r²SCAN DFPT Γ-point phonons, permittivity and Born charges with their ground state (24 atoms, 24 k-points, further k-points of its own for the field's response): 3.2 min on 16 vCPUs (Intel Xeon).", "Our DFT code, r²SCAN DFPT Γ-point phonons with their ground state (24 atoms, 120 k-points): 7.3 min on 16 vCPUs (Intel Xeon).", "pydefect, finite-size charge corrections, 170 runs: 2 to 6 s each on 4 vCPUs, summing to 7.7 min.", "Its runs, timed or not, include those on the perfect crystal, and any on an element, but not those behind its hull of competing phases."]}}